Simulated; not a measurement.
{"formula": "CaZnSn", "space_group": "P6_3mc", "property": "relaxed structure and formation energy", "method": {"name": "r²SCAN", "program": "dft", "known_error": "On alloys and other crystals with few anions or none in our tests, it missed measured formation enthalpies by 0.05 eV per atom and volumes by 1.5% on average."}, "notes": ["A learned potential took the relaxation's first steps, and DFT finished it. No distortion of lower symmetry was looked for, except any that an order of spins or orbitals brings, so the crystal may be unstable against one.", "The values with spin–orbit coupling rest on a further run, with no atom moved. All the others leave it out.", "The hull is built from a list of measured and predicted phases of these elements, in the same method. Most of those were relaxed by a learned potential and then loosely by DFT, which in a few left the potential's cell as it was.", "The states at the Fermi level are averaged over about 0.1 eV.", "The formation energy is relative to fcc Ca, hcp Zn and grey Sn.", "r²SCAN puts grey tin, the reference for Sn, about 0.1 eV per atom too far below white tin, the metal (against the real difference in Mehl et al., arXiv:2010.07168). So a metal's formation energy can be about 0.1 eV too high for each Sn atom, as our fit to measured intermetallics also finds, with a wide scatter. That changes its energy above the hull only where elemental Sn is a competing phase."], "values": {"formation_energy_eV_per_atom": -0.59, "energy_above_hull_meV_per_atom": 0, "cohesive_energy_eV_per_atom": 2.86, "band_gap_eV": 0.0, "states_at_fermi_level_per_eV_per_atom": 0.09, "unenhanced_sommerfeld_coefficient_mJ_per_K2_per_mol_of_atoms": 0.2, "density_g_per_cm3": 5.26, "volume_Å3_per_atom": 23.6, "magnetic_order": "none", "formation_energy_with_spin_orbit_eV_per_atom": -0.591, "band_gap_with_spin_orbit_eV": 0.0, "states_at_fermi_level_with_spin_orbit_per_eV_per_atom": 0.09, "dimensions_of_bonding": 3, "is_polar": true, "nearest_neighbours_Å": {"Zn–Sn": 2.77, "Ca–Zn": 3.04}, "neighbours": {"Ca": "6 Zn (3 at 3.04 and 3 at 3.57 Å), 6 Sn (3 at 3.16 and 3 at 3.42 Å) and 2 Ca at 3.79 Å", "Zn": "4 Sn (3 at 2.77 and 1 at 3.09 Å) and 6 Ca (3 at 3.04 and 3 at 3.57 Å)", "Sn": "4 Zn (3 at 2.77 and 1 at 3.09 Å) and 6 Ca (3 at 3.16 and 3 at 3.42 Å)"}, "lowest_mixture_of_other_formulas": [{"formula": "Ca3Zn2Sn3", "space_group": "Cmcm", "share_of_atoms": 0.791, "formation_energy_eV_per_atom": -0.589, "structure_is_from": "Alexandria"}, {"formula": "Ca4Zn51", "space_group": "R-3", "share_of_atoms": 0.126, "formation_energy_eV_per_atom": -0.196, "structure_is_from": "the Materials Project"}, {"formula": "Ca3Zn2Sn4", "space_group": "C2/m", "share_of_atoms": 0.083, "formation_energy_eV_per_atom": -0.54, "structure_is_from": "Alexandria"}], "energy_above_that_mixture_meV_per_atom": -55}, "measured": ["Measured at an unlisted temperature: a = 4.655 Å and c = 7.628 Å (Ganguli and Corbett, Journal of Solid State Chemistry 107, 480, 1993; COD 1527393). The relaxed volume is 1.1% smaller. In the measured cell, the relaxed fractional coordinates put every atom within 0.04 Å of its measured place.", "Measured: volume 23.86 Å³/atom (diffraction)."], "structure": {"cell": {"a": 4.644, "c": 7.58}, "sites": [["Ca", "2a", 0, 0, 0], ["Zn", "2b", "1/3", "2/3", 0.1885], ["Sn", "2b", "1/3", "2/3", 0.7804]], "relaxed_in": "r²SCAN", "before_relaxation": {"source": "a measured one from the Crystallography Open Database", "space_group": "P6_3mc", "cell": {"a": 4.655, "c": 7.628}, "sites": [["Ca", "2a", 0, 0, 0], ["Zn", "2b", "1/3", "2/3", 0.1952], ["Sn", "2b", "1/3", "2/3", 0.78]]}}, "notes_on_the_results": {"notes": ["Another structure of this formula, one built by analogy with a form of CaMgSn, in space group Pnma, lies 23 meV per atom above the crystal.", "The relaxed crystal is itself among the listed phases, one from the Materials Project, and the Materials Project or the COD lists a sample in its space group.", "No lower state came from starting with parallel spins.", "It has no gap, as the valence and conduction bands overlap, by at least 0.61 eV.", "With spin–orbit coupling it has no gap, as the valence and conduction bands overlap by at least 0.62 eV. Without it there is none, as they overlap by at least 0.61 eV. The two overlaps come from different k-points, so a change in them needn't all be the coupling's."]}, "run_times": {"relaxation_and_ground_state": ["r²SCAN single point, 5 runs (6 atoms): from 4 s (320 k-points, light settings) to 27 s (320 k-points, spin-polarised, light settings) on 4 vCPUs, summing to 77 s.", "r²SCAN relaxation (6 atoms, 320 k-points, 5 steps): 47 s on 4 vCPUs (Intel Xeon).", "r²SCAN single point with band energies, 2 runs (6 atoms, 486 k-points): 15 s (bands at 8 k-points) and 18 s (bands at 138 k-points) on 4 vCPUs (AMD EPYC).", "r²SCAN single point with band energies (6 atoms, 486 k-points, bands at 424 k-points): 12 s on 16 vCPUs (AMD EPYC).", "r²SCAN single point with density of states (6 atoms, 196 k-points, 1,568-point k-mesh for the density of states): 11 s on 4 vCPUs (AMD EPYC).", "r²SCAN+SOC single point with density of states (6 atoms, 196 k-points, 1,568-point k-mesh for the density of states): 52 s on 16 vCPUs (AMD EPYC).", "r²SCAN+SOC single point with band energies (6 atoms, 196 k-points, bands at 10 k-points): 61 s on 4 vCPUs (Intel Xeon).", "Together these used 32 vCPU-minutes."]}}